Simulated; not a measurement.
{"property": "capture of carriers at a defect's level", "host": "Hf₀.₅Zr₀.₅O₂ in hafnia's polar orthorhombic form, with Hf and Zr in alternate (001) planes", "formula": "HfZrO4", "space_group": "Pc", "defect": "Al on a site of Zr next to Mg on a site of Hf", "symbol": "Al_Zr–Mg_Hf", "level": "(-2/-3)", "series": ["Capture at the levels of Al_Zr–Mg_Hf in Hf₀.₅Zr₀.₅O₂ in hafnia's polar orthorhombic form, with Hf and Zr in alternate (001) planes", "Capture at the (-2/-3) level of Al_Zr in Hf₀.₅Zr₀.₅O₂ in hafnia's polar orthorhombic form, with Hf and Zr in alternate (001) planes, alone and with a neighbouring defect", "Capture at the (-2/-3) level of Mg_Hf in Hf₀.₅Zr₀.₅O₂ in hafnia's polar orthorhombic form, with Hf and Zr in alternate (001) planes, alone and with a neighbouring defect"], "method": "Every value is calculated by DFT, and not measured, in our plane-wave PAW DFT code. Each is under its method's name: the screened hybrid HSE06; DD-r²SCAN, which is r²SCAN with a share of 1/ε∞ = 0.205 of unscreened exact exchange; the middle-range hybrid HISS; or plain r²SCAN, whose gap is too narrow. The cell has 144 sites, on r²SCAN's lattice, with one mean-value k-point and smooth cutoffs centred on 510 eV (HSE06 and HISS) and 540 eV (DD-r²SCAN and r²SCAN). Each charge's start came from a search of many sites, shapes and spins in r²SCAN and HSE06, on an earlier build. HSE06 relaxed those starts. To find two states that a downhill path joins, one charge's structure is then given the other charge and relaxed. Each method relaxed both states at those spins, and followed each along the line through the minima, with closed shells kept unpolarised. Lower electronic states were searched for at both minima's structures, and not at the other points. The points take a looser SCF tolerance than the default, which moved a test's energy by under 0.2 meV. Where the carrier leaves its orbital on the defect, the difference of the two curves is extended as a straight line. Levels have Kumagai and Oba's correction (Phys. Rev. B 89, 195205), and count from that method's own band edges. The ions beyond the cell are added, as a second vibration that a point charge displaces, to the relaxation energies, Huang–Rhys factors, light, barriers and cross-sections. Cross-sections follow Alkauskas, Yan and Van de Walle (Phys. Rev. B 90, 075202), on each method's anharmonic curves. All take HSE06's electron–phonon coupling with the bands within 26 meV of the edge, uncorrected for the cell's charge, and a point charge's Sommerfeld factor at HSE06's harmonic mean mass. That analysis is by our own code. There is no spin–orbit coupling, dispersion term, vibrational entropy or narrowing of the gap by vibrations.", "lab_check": {"result": "This kind missed most of the marks that were set before it was compared with measurements. Only its levels passed. The figures are HSE06's, mostly for Si, Ge and GaN, and no gate oxide or silicon nitride was checked.", "levels": "Passed in HSE06 and DD-r²SCAN, and missed in the other two. 55 of 57 were found, and missed by 0.13 eV on average (10% of the gap), and by up to 0.67. DD-r²SCAN's missed by 0.13, HISS's by 0.18 and r²SCAN's by 0.28. Differences within a host missed by 0.14 eV, which is 90% of their mean size, though those over 0.2 eV had the right sign in 93% of pairs. The only three in oxides (Ga₂O₃ and ZnO) were all about 0.4 eV too shallow (34 to 71% of their depth). HSE06's gaps of GaN and AlN are 8% too narrow, and the other hybrids' 5 to 16% too wide. Oxides' gaps may be further off.", "relaxation_energies": "Missed. 20 were too large by 0.17 eV on average (53% of the measured mean), as an offset and not a factor, and the other hybrids' were larger still. In GaN about 0.07 eV of that comes from how the measured ones are defined. Changes within a host were good to 28%, and those over 0.1 eV had the right sign in 96% of pairs. Ten phonon energies were 37% too low, largely as they leave out the ions beyond the cell.", "light": "Missed. All 16 energies were too low, by 0.45 eV on average (17%; DD-r²SCAN's missed by 12% and HISS's by 11%) and by up to 1.3 in ZnO, though changes over 0.2 eV within a host all had the right sign. Ten widths in GaN were within 11% on average, but their order was unreliable.", "cross_sections": "Missed badly. 30 of 44 got a value. The 16 that release under three times their relaxation energy were off by a median factor of 10, and by up to 10⁵. The other 14 were off by a median factor of about 6,000, and by up to 10¹⁰ or more, nearly all too low, as were all 7 at attractive centres.", "barriers": "Missed. The cross-sections' own had a value for only 11, which missed by 0.02 eV on average, or as much as their size. Of the 16 classical barriers on the curves, 8 were under 0.1 eV, and the rest were 0.12 to 2.3 eV. So a high barrier or a small cross-section here doesn't show that the real capture is slow."}, "known_error": "A random sample, of 69 levels of 25 defects, was repeated in HSE06 in a cell about twice as large, at one k-point. In gaps over 2 eV the levels moved by 0.3% of the gap on average, the relaxation energies by 1.5% of their mean and the barriers by 5% of theirs. In narrower gaps those were 1.3%, 7% and 27%, the last mostly in a few cases. Cross-sections typically moved under twofold, but at worst by over 10⁵ (in Ge). By the later, fuller set of those repeats, about one in nine distances between the minima, and one in seven Huang–Rhys factors, moved by 10% or more. Searching 26 crossings in all coordinates changed their barriers by about 20% of their mean, and lowered 5 by over 0.1 eV. In a small cell, VASP's HSE06 repeated 172 sums of the two relaxation energies to 0.3% of their mean in the wider gaps, and to 0.5% in the narrower. In one more it ended in another electronic state, and was 55% higher. A barrier that rests on an extended curve is rough. Searching 61 defects again, with three times the random moves, found a lower state at 7 of their 183 stable charges (4%).", "definitions": "Q is the mass-weighted distance along the straight line from the higher charge's minimum (x = 0) to the lower's (x = 1). A charge's relaxation energy is its energy at the other's structure above its own minimum. Its phonon energy is from the cell's curvature along Q about that minimum, and its Huang–Rhys factor counts the phonons in its relaxation. A barrier on the curves is the least classical energy at which the two states meet, with the carrier at its band's edge. Tunnelling or a crossing off the line can make a real activation energy far lower, and a repulsive centre's field adds to it. Marcus's is (released − λ)²/4λ, for the mean relaxation energy λ, where the two are within twofold. A capture is inverted if it releases more than the final charge's relaxation energy. Light's energies are vertical ones, between the level and that band's edge. They're given where they lie in the gap and both charges keep the carrier on the defect, and don't show that it glows. A width is at half height, for a Gaussian. It takes one vibration along the line for all those in the cell, and so is narrower than they would give wherever soft and stiff ones both take part. A cross-section is for direct capture by many phonons alone, into one final structure, and is the coefficient over √(3kT/m), with the density-of-states mass. It leaves out capture through excited or hydrogen-like states, other vibrations, Auger capture and light, so a real one can be far larger. The carrier is taken to be in its band, though many oxides trap holes by themselves. A host's atom between the sites, with an empty site beside it, has sometimes just swung aside by about 1 Å, with its bonds whole. A small v is a vacancy.", "notes_with_values_in_HSE06_unless_they_name_another_method": ["In this host HSE06 traps a hole with no defect, about 0.35 eV from its band's edge. So a defect binds one only by as much as its level is deeper than that.", "Some of these results are doubtful; see the notes after them."], "band_gap_eV": {"HSE06": 5.62, "DD-r²SCAN": 6.33, "HISS": 6.49, "r²SCAN": 4.47}, "level_above_valence_band_eV": {"HSE06": 1.57, "DD-r²SCAN": 2.01, "HISS": 2.18, "r²SCAN": 0.83}, "distance_between_the_minima_u½Å": {"HSE06": 2.94, "DD-r²SCAN": 2.99, "HISS": 3.06, "r²SCAN": 2.69}, "longest_move_of_an_atom_Å": {"HSE06": 0.27, "DD-r²SCAN": 0.28, "HISS": 0.31, "r²SCAN": 0.23}, "part_of_each_relaxation_energy_from_ions_beyond_the_cell_eV": 0.29, "states": [{"charge": -2, "net_spin_μB": 1, "structure_in_HSE06": "One Al lies 0.37 Å from a 7-fold site of Zr, with 6 O at 1.91 to 2.01 Å. One Mg lies on a 7-fold site of Hf, with 7 O at 2.03 to 2.50 Å. Those two atoms are 3.91 Å apart.", "relaxation_is_a_rough_one_from_an_extended_curve_in": "HSE06 and r²SCAN", "relaxation_energy_eV": {"HSE06": 1.45, "DD-r²SCAN": 1.54, "HISS": 1.72, "r²SCAN": 1.16}, "phonon_energy_meV": {"HSE06": 33, "DD-r²SCAN": 34, "HISS": 35, "r²SCAN": 32}, "Huang_Rhys_factor": {"HSE06": 38.0, "DD-r²SCAN": 40.0, "HISS": 44.0, "r²SCAN": 31.0}}, {"charge": -3, "net_spin_μB": 0, "structure_in_HSE06": "One Al lies 0.32 Å from a 7-fold site of Zr, with 6 O at 1.85 to 2.11 Å. One Mg lies 0.33 Å from a 7-fold site of Hf, with 6 O at 2.03 to 2.50 Å. Those two atoms are 3.50 Å apart.", "relaxation_energy_eV": {"HSE06": 1.63, "DD-r²SCAN": 1.69, "HISS": 1.77, "r²SCAN": 1.44}, "phonon_energy_meV": {"HSE06": 40, "DD-r²SCAN": 41, "HISS": 41, "r²SCAN": 41}, "Huang_Rhys_factor": {"HSE06": 37.0, "DD-r²SCAN": 38.0, "HISS": 40.0, "r²SCAN": 32.0}}], "electron_capture": {"reaction": "Al_Zr–Mg_Hf(-2) + e⁻ → Al_Zr–Mg_Hf(-3)", "centre": "repulsive", "energy_released_eV": {"HSE06": 4.05, "DD-r²SCAN": 4.32, "HISS": 4.31, "r²SCAN": 3.63}, "Marcus's_barrier_eV": {"HSE06": 1.02, "DD-r²SCAN": 1.13, "HISS": 0.94, "r²SCAN": 1.04}, "emitted_light_eV": {"HSE06": 2.42, "DD-r²SCAN": 2.63, "HISS": 2.54, "r²SCAN": 2.19}, "its_width_at_0_K_eV": {"HSE06": 0.61, "DD-r²SCAN": 0.62, "HISS": 0.63, "r²SCAN": 0.6}, "absorbed_light_that_frees_the_carrier_eV": {"DD-r²SCAN": 5.85, "HISS": 6.03}, "direct_multiphonon_cross_section_at_300_K_cm²": {"HSE06": "under 1e-24", "DD-r²SCAN": "under 1e-24", "HISS": "under 1e-24", "r²SCAN": "under 1e-24"}, "in_HSE06": {"coupling_eV_per_u½Å": 0.012, "coupling_taken_at": "Al_Zr–Mg_Hf(-2)", "Sommerfeld_factor_at_300_K": 0.0004}}, "hole_capture": {"reaction": "Al_Zr–Mg_Hf(-3) + h⁺ → Al_Zr–Mg_Hf(-2)", "centre": "attractive", "energy_released_eV": {"HSE06": 1.57, "DD-r²SCAN": 2.01, "HISS": 2.18, "r²SCAN": 0.83}, "barrier_rests_on_an_extended_curve_in": "HSE06, DD-r²SCAN, HISS and r²SCAN", "barrier_on_the_curves_eV": {"HSE06": 0.0, "DD-r²SCAN": 0.06, "HISS": 0.04, "r²SCAN": 0.03}, "Marcus's_barrier_eV": {"HSE06": 0.0, "DD-r²SCAN": 0.02, "HISS": 0.03, "r²SCAN": 0.04}, "emitted_light_eV": {"DD-r²SCAN": 0.48, "HISS": 0.46}, "absorbed_light_that_frees_the_carrier_eV": {"HSE06": 3.2, "DD-r²SCAN": 3.7, "HISS": 3.95, "r²SCAN": 2.28}, "doubts_on_the_cross_section": "A value over 1.7e-14 cm² passes what s-wave scattering allows at 300 K, so it only shows that the capture is very fast.", "direct_multiphonon_cross_section_at_300_K_cm²": {"HSE06": 6.3e-13, "DD-r²SCAN": 1.8e-13, "HISS": 2.5e-13, "r²SCAN": 2.3e-13}, "its_range_among_the_hybrids_in_decades": 0.5, "in_HSE06": {"coupling_eV_per_u½Å": 0.031, "coupling_taken_at": "Al_Zr–Mg_Hf(-2)", "Sommerfeld_factor_at_300_K": 27.0, "coefficient_at_300_K_cm³_per_s": 4.7e-06, "cross_section_cm²": {"150 K": 1.4e-12, "450 K": 3.8e-13}, "its_activation_energy_near_300_K_eV": -0.03}}, "agreement_between_methods": {"the_level_lies": {"in the gap's lower half": "HSE06, DD-r²SCAN, HISS and r²SCAN"}, "the_lower_barrier_on_the_curves_is": {"the hole's": "HSE06, DD-r²SCAN, HISS and r²SCAN"}, "the_electron's_capture_is": {"inverted": "HSE06, DD-r²SCAN, HISS and r²SCAN"}, "the_hole's_capture_is": {"inverted": "HSE06, DD-r²SCAN and HISS", "not inverted": "r²SCAN"}, "range_of_λ_among_the_hybrids_as_percent_of_its_mean": 12}, "atoms_in_HSE06": {"orbital_that_takes_the_carrier": "By Löwdin's projections at x = 0.5 and one k-point, which can make like atoms differ, it has 73% on O2 (mostly p), 7% on O13 (mostly p) and 6% on O5 (mostly p), and 2% on the half of the atoms that is furthest from the defect.", "bonds_and_near_distances_that_change_most_Å_from_-2_to_-3": ["Zr1–O2 2.378 → 2.057", "O11–Mg1 2.214 → 2.504", "O2–Mg1 2.379 → 2.111", "O12–Mg1 2.496 → 2.728", "O3–Al1 1.946 → 2.091", "Zr1–O14 2.294 → 2.434"], "columns": "atom | place at x = 0, in Å from the defect's middle | move to x = 1, in Å | moments at x = 0 and 1, in μB | Bader charges likewise", "nearest_atoms": ["Al1 | -0.31 1.34 1.39 | 0.08 -0.16 -0.04 | 0.01 0.00 | 2.59 2.58", "Mg1 | 0.31 -1.34 -1.39 | 0.00 0.15 0.23 | 0.01 0.00 | 1.77 1.77", "O1 | -0.63 0.31 2.97 | -0.01 -0.01 0.02 | 0.01 0.00 | -1.47 -1.48", "O2 | 0.75 -0.02 0.54 | 0.05 -0.16 0.08 | 0.81 0.00 | -0.94 -1.53", "O3 | -1.37 2.61 2.42 | 0.02 -0.01 -0.01 | 0.00 0.00 | -1.46 -1.44", "O4 | 1.17 2.26 2.26 | 0.03 -0.04 0.01 | 0.00 0.00 | -1.48 -1.47", "O5 | -1.76 0.31 0.52 | -0.05 0.01 -0.01 | 0.05 0.00 | -1.42 -1.44", "O6 | -0.98 2.57 -0.04 | 0.01 -0.03 -0.02 | 0.00 0.00 | -1.47 -1.46", "O7 | -0.67 0.24 -2.21 | 0.00 0.01 0.02 | 0.00 0.00 | -1.41 -1.42", "O8 | 2.00 -0.32 -2.21 | 0.01 -0.02 0.04 | 0.00 0.00 | -1.40 -1.41", "O9 | -1.12 -2.36 -0.16 | -0.03 -0.01 0.00 | 0.01 0.00 | -1.42 -1.42", "O10 | 1.53 -2.63 -0.11 | -0.02 -0.05 0.00 | 0.00 0.00 | -1.41 -1.42", "O11 | 1.35 -2.80 -2.69 | 0.04 -0.03 -0.02 | 0.00 0.00 | -1.42 -1.40", "O12 | -1.42 -2.51 -2.76 | -0.02 -0.02 -0.02 | 0.00 0.00 | -1.37 -1.36", "Zr1 | 2.58 -1.39 1.17 | -0.13 0.11 -0.04 | 0.00 0.00 | 2.72 2.71", "O13 | 3.33 0.30 0.37 | 0.13 0.01 -0.01 | 0.06 0.00 | -1.35 -1.38", "O14 | 4.17 -2.39 -0.15 | 0.00 -0.01 -0.03 | 0.00 0.00 | -1.39 -1.39"]}, "curves_in_HSE06": {"columns": "x | Q in u½Å | the cell's energy in eV above its own minimum, of Al_Zr–Mg_Hf(-2) | of Al_Zr–Mg_Hf(-3). Brackets mark a point that the curve leaves out, as one charge's electrons are changing their state there or before it, and a dash one that wasn't obtained.", "points": ["-1.45 | -4.25 | 2.629 | 6.914", "-1.08 | -3.19 | 1.418 | 5.097", "-0.72 | -2.11 | 0.607 | 3.580", "-0.35 | -1.02 | 0.140 | 2.307", "0.00 | 0.00 | 0.000 | 1.345", "0.25 | 0.74 | 0.073 | 0.794", "0.50 | 1.47 | 0.291 | 0.372", "0.75 | 2.21 | 0.651 | 0.099", "1.00 | 2.94 | (1.106) | 0.000", "1.30 | 3.83 | (1.401) | 0.168", "1.56 | 4.60 | – | 0.629", "1.82 | 5.34 | – | 1.432", "2.06 | 6.07 | – | 2.636"]}, "host_crystal": {"primitive_cell_Å": ["0.0000 5.0511 0.0000", "-0.0077 0.0000 5.0781", "5.2654 0.0000 -0.0080"], "supercell_matrix": [[-2, 1, -1], [1, -2, -1], [-1, -2, 1]], "nearest_image_Å": 12.5, "means_over_directions_in_r²SCAN": {"optical_permittivity": 4.88, "static_permittivity": 23.6, "mean_longitudinal_optical_phonon_meV": 83}, "masses_of_one_band_and_valley_in_HSE06": {"electron": {"density_of_states": 1.8, "harmonic_mean": 1.8}, "hole": {"density_of_states": 2.5, "harmonic_mean": 1.7}}}, "notes_on_the_results": {"notes_with_values_in_HSE06_unless_they_name_another_method": ["Al_Zr–Mg_Hf(-2) is never the lowest charge (a negative U), by at least 0.15 eV: -1 and -3 are equal at 1.67 eV from the valence band's edge.", "This Al_Zr–Mg_Hf(-3) lies 0.05 eV above the lowest that was found at that charge. The level between the two charges' lowest states is at 1.52 eV from the valence band's edge.", "In the search for starts this pair at -3 lay above its separated parts at every Fermi level, so there it isn't bound, and would last only while they can't move.", "When the lowest Al_Zr–Mg_Hf(-3) was given a hole, it relaxed to a state 0.29 eV above the lowest Al_Zr–Mg_Hf(-2)."]}, "run_times": ["HSE06 relaxation and search for lower electronic states in our DFT code, 4 runs (144 atoms): 27 to 49 s each on one H100.", "HSE06 in our DFT code: both charges' relaxations, the points of both curves, and the searches for lower electronic states (144 atoms): 228 s on one H100.", "HSE06 relaxation of the perfect supercell, and band edges in the primitive cell, in our DFT code (144 atoms): 24 s on one H200.", "HSE06 electron–phonon couplings with the band edges in our DFT code (144 atoms): 147 s on one H100.", "DD-r²SCAN in our DFT code: both charges' relaxations, the points of both curves, and the searches for lower electronic states (144 atoms): 278 s on one H100.", "DD-r²SCAN relaxation of the perfect supercell, and band edges in the primitive cell, in our DFT code (144 atoms): 24 s on one H200.", "HISS in our DFT code: both charges' relaxations, the points of both curves, and the searches for lower electronic states (144 atoms): 438 s on one H100.", "HISS relaxation of the perfect supercell, and band edges in the primitive cell, in our DFT code (144 atoms): 34 s on one H200.", "r²SCAN in our DFT code: both charges' relaxations, the points of both curves, and the searches for lower electronic states (144 atoms): 1,180 s on 32 vCPUs (AMD EPYC 9755).", "r²SCAN relaxation of the perfect supercell, and band edges in the primitive cell, in our DFT code (144 atoms): 17 s on 32 vCPUs (AMD EPYC)."]}